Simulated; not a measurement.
{"formula": "YCoSn", "space_group": "P-62m", "property": "relaxed structure and formation energy", "method": {"name": "r²SCAN", "program": "dft", "known_error": "On magnetic metals in our tests, it missed measured formation enthalpies by 0.08 eV per atom and volumes by 2% on average. Its competing phases and elements may have used any of our builds. Put on one zero, their energies agreed within 0.13 meV per atom in nine of ten, but about one magnetic run in fifty ended in another state."}, "notes": ["A learned potential took the relaxation's first steps, and DFT finished it. No distortion of lower symmetry was looked for, except any that an order of spins or orbitals brings, so the crystal may be unstable against one.", "The values with spin–orbit coupling rest on a further run, with no atom moved and the spins started along c. All the others leave it out.", "The hull is built from a list of measured and predicted phases of these elements, in the same method. Most of those were relaxed by a learned potential and then loosely by DFT, which in a few left the potential's cell as it was.", "In our tests the cohesive energies of 22 transition metals missed by 0.4 eV per atom on average, and a compound carries its elements' errors in proportion.", "The states at the Fermi level are averaged over about 0.1 eV.", "A label such as Co1 counts that element's sites, in the structure's order.", "The formation energy is relative to hcp Y (ferromagnetic in r²SCAN, unlike the real metal; the moments lower that metal by about 40 meV per Y atom), ferromagnetic fcc Co (lower in r²SCAN than its usual form) and grey Sn.", "r²SCAN puts the magnetic metals Cr, Fe and Co too low in energy beside many of their compounds, so one that has been made can seem unstable, most of all where that element is among its competing phases. In our tests, the formation energies of CoSb, Co₂P, Zr₂Co, HfCo₂, FeGe, FeSi and Cr₃Si lay about 0.1 to 0.2 eV per atom above measured ones, but those of Pt's alloys with Cr or Fe (CrPt₃, FePt, FePt₃ and Fe₃Pt) lay about as far below. r²SCAN puts grey tin, the reference for Sn, about 0.1 eV per atom too far below white tin, the metal (against the real difference in Mehl et al., arXiv:2010.07168). So a metal's formation energy can be about 0.1 eV too high for each Sn atom, as our fit to measured intermetallics also finds, with a wide scatter. That changes its energy above the hull only where elemental Sn is a competing phase.", "r²SCAN can give a metal moments that are too large, or that the real one lacks, and can choose the wrong order."], "caution": "Some of these results are doubtful; see the notes after them.", "structure": {"cell": {"a": 7.308, "c": 3.929}, "sites": [["Y", "3f", 0.4006, 0, 0], ["Co", "1a", 0, 0, 0], ["Co", "2d", "1/3", "2/3", 0.5], ["Sn", "3g", 0.7468, 0, 0.5]], "relaxed_in": "r²SCAN", "before_relaxation": {"source": "a calculated one from the Open Quantum Materials Database", "space_group": "P-62m", "cell": {"a": 7.329, "c": 3.817}, "sites": [["Y", "3f", 0.4066, 0, 0], ["Co", "1a", 0, 0, 0], ["Co", "2d", "1/3", "2/3", 0.5], ["Sn", "3g", 0.7414, 0, 0.5]]}}, "values": {"formation_energy_eV_per_atom": -0.435, "energy_above_hull_meV_per_atom": 133, "cohesive_energy_eV_per_atom": 4.47, "band_gap_eV": 0.0, "states_at_fermi_level_per_eV_per_atom": 0.46, "unenhanced_sommerfeld_coefficient_mJ_per_K2_per_mol_of_atoms": 1.09, "density_g_per_cm3": 7.31, "volume_Å3_per_atom": 20.19, "magnetic_order": "antiferromagnetic", "kind_of_order_is_decided_in_this_method": true, "net_moment_μB_per_formula_unit": 0.0, "formation_energy_with_spin_orbit_eV_per_atom": -0.436, "band_gap_with_spin_orbit_eV": 0.0, "states_at_fermi_level_with_spin_orbit_per_eV_per_atom": 0.47, "dimensions_of_bonding": 3, "is_polar": false, "nearest_neighbours_Å": {"Co–Sn": 2.7, "Y–Co": 2.93}, "neighbours": {"Y": "5 Co (1 at 2.93 and 4 at 2.97 Å) and 6 Sn (2 at 3.20 and 4 at 3.23 Å)", "Co1": "6 Sn at 2.70 Å and 3 Y at 2.93 Å", "Co2": "3 Sn at 2.78 Å and 6 Y at 2.97 Å", "Sn": "4 Co (2 at 2.70 and 2 at 2.78 Å), 6 Y (2 at 3.20 and 4 at 3.23 Å) and 2 Sn at 3.20 Å"}, "shortest_distances_of_other_pairs_Å": {"Y–Y": 3.86, "Co–Co": 3.93}, "lowest_mixture_of_other_formulas": [{"formula": "YSn", "space_group": "Cmcm", "share_of_atoms": 0.667, "formation_energy_eV_per_atom": -0.853, "structure_is_by_analogy": true}, {"formula": "Co", "share_of_atoms": 0.333}], "energy_above_that_mixture_meV_per_atom": 133}, "notes_on_the_results": {"notes": ["Another structure of this formula, one from the Materials Project in space group Pnma, lies 67 meV per atom below the crystal. That structure has a formation energy of −0.503 eV per atom and 21.1 Å³ per atom, and is listed with 12 atoms in its primitive cell. On its own mesh of k-points, that structure's gap is zero in r²SCAN. The Materials Project or the COD lists a sample in that space group.", "The relaxed crystal is itself among the listed phases, one built by analogy with a form of YRhSn.", "In its magnetic order, a distortion strains the crystal by up to 0.7% and shifts atoms by up to 0.04 Å, which is averaged out in the structure that is given."]}, "run_times": {"relaxation_and_ground_state": ["The learned potential PET-OMat, first guess at the structure, which DFT may not use (9 atoms): 8 s on 4 vCPUs (Intel Xeon).", "r²SCAN single point, 4 runs (9 atoms, spin-polarised): from 51 s (96 k-points) to 2.1 min (637 k-points) on 4 vCPUs (AMD EPYC), summing to 5.8 min.", "r²SCAN relaxation (9 atoms, 250 k-points, spin-polarised, 6 steps): 58 s on 16 vCPUs (AMD EPYC).", "r²SCAN single point, 4 runs (light settings): from 13 s (9 atoms, 270 k-points) to 50 s (18 atoms, 135 k-points, spin-polarised) on 4 vCPUs (AMD EPYC), summing to 2.2 min.", "r²SCAN single point, 9 runs (18 atoms, spin-polarised): from 20 s (180 k-points, light settings) to 1.7 min (240 k-points) on 16 vCPUs, summing to 6.6 min.", "r²SCAN relaxation, 2 runs (18 atoms, 112 k-points, spin-polarised): 59 s (6 steps) and 1.9 min (10 steps) on 16 vCPUs (AMD EPYC).", "r²SCAN single point with band energies (18 atoms, 240 k-points, bands at 130 k-points, spin-polarised): 71 s on 16 vCPUs (AMD EPYC).", "r²SCAN single point with density of states (18 atoms, 64 k-points, 512-point k-mesh for the density of states, spin-polarised): 58 s on 16 vCPUs (AMD EPYC).", "r²SCAN+SOC single point with density of states (18 atoms, 64 k-points, 512-point k-mesh for the density of states): 2.0 min on 16 vCPUs (AMD EPYC).", "Together these used 4.4 vCPU-hours."]}}